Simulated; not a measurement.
{"formula": "Na2LiGdBr6", "space_group": "R3", "property": "effective masses", "method": {"name": "r²SCAN+rVV10 without spin–orbit coupling or phonons, as the bare bands' conductivity masses, averaged over each edge's carriers at 300 K", "program": "The DFT code and BoltzTraP2 26.3.1"}, "notes": ["A carrier's mass is the harmonic mean over directions.", "The distance to the next band is the least at one k-point, among the states within 0.1 eV of the edge.", "A density-of-states mass is that of one band with both spins which would hold as many carriers.", "Spin–orbit coupling on its heavy atoms can change the masses markedly.", "The moments are held in their order, which a real crystal may have lost at 300 K. Another order, even of nearly the same energy, can halve or double a heavy mass.", "Values are capped at 50 mₑ. A heavier mass is only rough, and the interpolation's noise can make it far too light.", "Coordinates of k are in the reciprocal axes of the conventional cell.", "The remaining notes are on the crystal's structure and ground state.", "The gap of a halide in r²SCAN+rVV10 is typically 25 to 35% too narrow, by our tests.", "r²SCAN+rVV10 can choose the wrong magnetic order, or give one to a crystal that really has none."], "caution": "Some of these results are doubtful; see the notes after them.", "values": {"electron_mass_mₑ": "over 50", "electron_masses_by_direction_mₑ": {"in the ab plane": "over 50", "along c": "over 50"}, "electron_density_of_states_mass_mₑ": 33, "effective_density_of_conduction_states_at_300_K_per_cm3": 4.7e+21, "conduction_bottom_at": "zone-boundary point k = (0.5, 0, 0.5)", "distance_to_the_next_conduction_band_of_its_spin_eV": 0.04, "distance_to_the_conduction_bottom_of_the_other_spin_eV": 1.1, "hole_mass_mₑ": 2.2, "hole_masses_by_direction_mₑ": {"in the ab plane": 4.0, "along c": 1.2}, "hole_density_of_states_mass_mₑ": 1.6, "effective_density_of_valence_states_at_300_K_per_cm3": 4.9e+19, "valence_top_at": "Γ", "distance_to_the_next_valence_band_of_its_spin_eV": 0.02, "distance_to_the_valence_top_of_the_other_spin_eV": 0.11}, "structure": {"cell": {"a": 7.176, "c": 19.301}, "sites": [["Na", "3a", 0, 0, 0], ["Na", "3a", 0, 0, 0.496], ["Li", "3a", 0, 0, 0.1995], ["Gd", "3a", 0, 0, 0.6924], ["Br", "9b", 0.0345, 0.6924, 0.2683], ["Br", "9b", 0.0411, 0.3471, 0.771]], "relaxed_in": "r²SCAN+rVV10", "starting_structure": "a calculated one, made by putting other elements into a structure from the Materials Project or the Crystallography Open Database and relaxing it with the learned potential PET-OMat"}, "ground_state": {"method": "r²SCAN+rVV10", "program": "dft", "energy_above_hull_meV_per_atom": 23, "magnetic_order": "ferromagnetic", "kind_of_order_is_decided_in_this_method": false}, "notes_on_the_results": {"notes": ["Electrons, whose edge lies at the zone-boundary point k = (0.5, 0, 0.5): 2800 mₑ in the ab plane and 3100 along c, with a harmonic mean of 2900. Their density-of-states mass, that of one band with both spins which would hold as many carriers as all their valleys do, is 32.5 mₑ. At the edge's own wavevector, the next band of its spin lies 0.05 eV higher. Among the states within 0.1 eV of the edge, that vertical distance falls to about 0.04 eV. The other spin's edge lies about 1.10 eV higher.", "HSE06 puts the conduction bottom at zone-boundary point k = (0, 0.5, 1), so the electrons' masses may differ from these.", "The conduction bottom is probably gadolinium's empty 4f level, as it chiefly was in 161 of the 162 similar crystals with such heavy electrons whose edges we analysed. The electrons' masses then depend strongly on where that level falls, and in one repeat a second code's was nearly three times as heavy.", "The remaining notes are on the crystal's structure and ground state.", "The magnetic order is undecided, since the lowest states are too close to rank with confidence. The spins lie 7.2 Å or more apart and hardly couple, so they would be paramagnetic at all but the lowest temperatures.", "The gap depends on the order: in r²SCAN+rVV10 and on the same k-points, another state, with opposed spins and no net moment, has a gap that is 0.05 eV wider."], "on_the_method": {"known_error": "We have no test on magnets or on bands as narrow as its electrons', whose masses depend strongly on the functional, and whose real carriers often hop as small polarons."}}, "run_times": {"this_property": ["r²SCAN+rVV10 single point with band energies, 5 runs (10 atoms, 162 k-points, spin-polarised): from 22 s (bands at 40 k-points) to 52 s (bands at 320 k-points) on 16 vCPUs (Intel Xeon), summing to 3.0 min.", "BoltzTraP2, band interpolation and Boltzmann transport (10 atoms, 19 bands, 307 irreducible k-points): 10 s on 4 vCPUs (AMD EPYC).", "Together these used 49 vCPU-minutes."]}}